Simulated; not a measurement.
{"formula": "CsPHS3", "space_group": "Cm", "property": "spin–orbit splittings at the band edges", "method": {"name": "r²SCAN with spin–orbit coupling", "program": "dft", "known_error": "In our tests on 11 semiconductors with no atom heavier than tellurium, r²SCAN's split-off energies were typically 5% under the measured ones (in Carrier and Wei, arXiv:cond-mat/0403409), while its gaps are usually too narrow, and its spin splittings have had only one test against measurement (Sakano et al., arXiv:1205.3005)."}, "notes": ["The bands, and so the gap, were made self-consistent with spin–orbit coupling, with no atom moved.", "The remaining notes are on the crystal's structure and ground state.", "The gap in r²SCAN+rVV10 is typically 20 to 30% too narrow, by our tests."], "structure": {"cell": {"a": 12.598, "b": 7.231, "c": 6.646, "beta": 99.43}, "sites": [["Cs", "2a", 0, 0, 0], ["Cs", "2a", 0.3778, 0, 0.4172], ["P", "2a", 0.6624, 0, 0.0434], ["P", "2a", 0.7043, 0, 0.3866], ["H", "4b", 0.1973, 0.2726, 0.7529], ["S", "2a", 0.5068, 0, 0.9403], ["S", "2a", 0.8647, 0, 0.4527], ["S", "4b", 0.1317, 0.2641, 0.4533], ["S", "4b", 0.2433, 0.2645, 0.9633]], "relaxed_in": "r²SCAN+rVV10", "starting_structure": "a guess, made by putting other elements into another crystal's structure, and relaxing or resizing it with learned potentials"}, "values": {"r²SCAN_gap_without_the_coupling_eV": 2.22, "r²SCAN_gap_with_the_coupling_eV": 2.22, "valence_top_at": "Γ", "conduction_bottom_at": "Γ", "valence_spin_splitting_meV": 0, "valence_spin_splitting_coefficient_α_eV_Å": "under 0.05", "conduction_spin_splitting_meV": 0, "conduction_spin_splitting_coefficient_α_eV_Å": "under 0.05"}, "ground_state": {"method": "r²SCAN+rVV10", "program": "dft", "energy_above_hull_meV_per_atom": 0, "magnetic_order": "none"}, "notes_on_the_results": {"notes": ["Without the coupling, neither edge is a threefold level that lies clear of the other bands, so no split-off energy is given.", "Spins at the valence edge: the band's two branches lie within 1 meV of each other. Near Γ they have no splitting that is linear in k, or one with a coefficient under 0.05 eV Å. The fit gives about 0.009, which is too small to be resolved here.", "Spins at the conduction edge: the band's two branches lie within 1 meV of each other. Near Γ they have no splitting that is linear in k, or one with a coefficient under 0.05 eV Å. The fit gives about 0.008, which is too small to be resolved here."]}, "run_times": {"this_property": ["r²SCAN single point, 2 runs (12 atoms): 9 s (32 k-points) and 24 s (135 k-points) on 4 vCPUs (Intel Xeon).", "r²SCAN single point with band energies (12 atoms, 32 k-points, bands at 83 k-points): 8 s on 16 vCPUs (Intel Xeon).", "r²SCAN single point with band energies (12 atoms, 32 k-points, bands at 5 k-points): 18 s on 4 vCPUs (Intel Xeon).", "r²SCAN+SOC single point with band energies (12 atoms, 32 k-points, with a search for the band edges over many further k-points): 26 s on 16 vCPUs (AMD EPYC).", "Together these used 12 vCPU-minutes."]}}